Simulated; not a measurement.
{"formula": "Ba2SrReO6", "space_group": "R-3", "property": "refractive index and optical absorption", "method": {"name": "r²SCAN by independent particles, moved to HSE06's gap, without excitons, local fields, phonons or spin–orbit coupling", "program": "dft", "known_error": "In our test on PbTe, whose gap spin–orbit coupling nearly closes, this method falsely made it a solar cell of 28% efficiency."}, "notes": ["Spin–orbit coupling, which is left out, may change the gap and this spectrum.", "The onsets share the error of HSE06's gap. In our one test on a magnet of a 4d or 5d metal HSE06's gap was about 2 eV wider than the measured one, and in 44 magnetic insulators of 3d metals it missed by 0.7 eV on average.", "Coordinates of k are in the reciprocal axes of the conventional cell.", "The remaining notes are on the crystal's structure and ground state.", "The ground state's two gaps alone don't show whether spin–orbit coupling has inverted the bands.", "The magnetic orders were compared without spin–orbit coupling, which is strong on Re, and can change which is lowest.", "r²SCAN can choose the wrong magnetic order, or give one to a crystal that really has none."], "caution": "Some of these results are doubtful; see the notes after them.", "values": {"refractive_index_at_long_wavelengths": 2.77, "electronic_permittivity": 7.69, "refractive_index_at_589_nm": 0.24, "refractive_index_at_589_nm_by_polarisation": {"across c": 0.35, "along c": 0.02}, "birefringence_at_long_wavelengths": 0.303, "birefringence_at_589_nm": 0.329, "abbe_number": null, "onset_of_direct_absorption_at_1_per_μm_eV": 1.41, "onset_above_band_gap_eV": 0.11, "onset_of_direct_absorption_at_10_per_μm_eV": 1.41, "direct_absorption_at_589_nm_per_μm": null, "efficiency_of_an_ideal_solar_cell_0.5_μm_thick_by_direct_absorption_percent": 18.6}, "structure": {"cell": {"a": 6.116, "c": 14.533}, "sites": [["Ba", "6c", 0, 0, 0.2523], ["Sr", "3a", 0, 0, 0], ["Re", "3b", 0, 0, 0.5], ["O", "18f", 0.0415, 0.4635, 0.2414]], "relaxed_in": "r²SCAN", "starting_structure": "a calculated one from the Open Quantum Materials Database"}, "ground_state": {"method": "r²SCAN", "program": "dft", "energy_above_hull_meV_per_atom": 0, "magnetic_order": "ferromagnetic"}, "notes_on_the_results": {"notes": ["Spin–orbit coupling takes much of r²SCAN's gap, so this spectrum, which lacks it, may be far from the real one.", "Every transition is moved up by 1.17 eV, which makes the least direct gap 1.41 eV, as in HSE06. The band gap in HSE06 is 1.30 eV, and without phonons nothing is absorbed between the two.", "The transition across r²SCAN's least direct gap, at a point near k = (0.27, 0.11, 0.11), is weak: its Kane energy 2|p|²/m is 0.11 eV, as a mean over polarisations (0.03 across c and 0.26 along c). No transition at that point up to 3.0 eV higher has a mean Kane energy of 1 eV. But absorption is strong just above that gap, so the transition across the least direct gap doesn't describe the edge.", "Up to 8 eV, the mean ε₂, smoothed by 0.1 eV, has peaks of 23 at 1.6 eV and 6.8 at 5.2 eV.", "Light of 589 nm lies above the direct gap, so the index there is the real part of a complex one, which we haven't tested and which can change fast with the wavelength. The mean index rises by 1.2734 from 656 to 486 nm, for an Abbe number of -0.6, which doesn't count, since the crystal absorbs at or near those wavelengths.", "The mean indices, the absorption, its onsets and the efficiency are from n and k averaged over the three principal polarisations, whose permittivities are the eigenvalues of the complex tensor. The electronic permittivity is the mean of those eigenvalues in the static limit, and so needn't be the mean index squared. At 589 nm the three polarisations have indices of 0.02, 0.35 and 0.35, and coefficients 4πk/λ of 24, 1.8 and 1.8 per μm. Where the polarisations differ much, a real film or powder can be far from their mean, depending on its grains' size and orientation. For the first polarisation, ε₁ is negative, and a flat face would reflect 96% of the light, so the coefficient says how fast light dies away inside the crystal, and not how much of a beam is absorbed. No mean absorption is given at that wavelength, since at least one polarisation both absorbs and has a negative ε₁, with a reflectance of over 90%, so its coefficient is no fair measure of its absorption. Strong transitions at lower photon energies push at least one polarisation's ε₁ near or below zero there. Local fields and those transitions' lifetimes would move and weaken that resonance, so the values at this wavelength are only rough.", "Sunlight (AM1.5G) offers 35.8 mA/cm² above the band gap of 1.30 eV, of which a film 500 nm thick on a mirror, with no reflection at its front, absorbs 20.4 by direct transitions. With only the radiative loss of a perfect absorber with that gap, a film's efficiency would be 18.6%. That is as uncertain as the absorption near the edge.", "At photon energies where a polarisation has a negative ε₁ and an ε₂ under 0.05, it reflects light and hardly absorbs it, so its k counts as zero in the absorption, the onsets and the efficiency. That holds for a uniform film, and for these smeared lines, which have no far tails. Lines with tails could absorb much of that light, and so could a film of very fine grains, unless all three ε₁ are negative. Counting that k would raise the efficiency from 18.6 to 20.1%.", "The shift exceeds the gap that it corrects, so the strength of the absorption near the edge is uncertain. Where that absorption is strong, the index is uncertain too, even at long wavelengths. In a magnet one shift for all transitions is crude, and those within an ion's own shell, which colour many such crystals, are missing. If p, d or f levels of Re form a band edge, spin–orbit coupling mixes them, which can brighten a weak or forbidden transition, though not one that parity forbids.", "HSE06 can hold up moments and open a false gap in a compound of a 4d or 5d metal that is really a metal, as many ruthenates and molybdates are.", "The remaining notes are on the crystal's structure and ground state.", "Without a U, the gap in r²SCAN of a compound with moments on an open d shell can be several times too narrow."]}, "run_times": {"this_property": ["HSE06 single point with band energies (10 atoms, 50 k-points, bands at 6 k-points, spin-polarised): 40 s on 16 vCPUs (Intel Xeon).", "r²SCAN single point with independent-particle optics (10 atoms, 8×8×8 k-mesh, 94 bands, k·p interpolation between the k-points, spin-polarised): 43 s on 16 vCPUs (Intel Xeon).", "r²SCAN single point with independent-particle optics (10 atoms, 8×8×8 k-mesh, 1 k-point for the optics, 33 empty bands, spin-polarised): 47 s on 16 vCPUs (Intel Xeon).", "Together these used 35 vCPU-minutes."]}}